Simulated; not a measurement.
{"formula": "Li2CaUF8", "space_group": "I-4", "property": "band gap", "method": {"name": "HSE06, without phonons or spin–orbit coupling", "program": "dft", "known_error": "We have no test on such magnets, and in our tests on four magnetic dioxides of actinides HSE06 missed the measured gap by 0.3 eV on average."}, "notes": ["Spin–orbit coupling, which is left out, splits a partly filled f shell, and may change this gap markedly.", "Coordinates of k are in the reciprocal axes of the conventional cell.", "The remaining notes are on the crystal's structure and ground state.", "The ground state's moments on uranium are the spins alone, without the orbital moments that spin–orbit coupling brings. The real moments on uranium, and their order, may be quite different, or they may vanish.", "r²SCAN+U can choose the wrong magnetic order, or give one to a crystal that really has none."], "caution": "The crystal's structure or ground state is in some doubt; see the notes after the results.", "structure": {"cell": {"a": 5.215, "c": 10.992}, "sites": [["Li", "2a", 0, 0, 0], ["Li", "2c", 0, 0.5, 0.25], ["Ca", "2b", 0, 0, 0.5], ["U", "2d", 0, 0.5, 0.75], ["F", "8g", 0.1591, 0.2744, 0.9156], ["F", "8g", 0.1645, 0.778, 0.3274]], "relaxed_in": "r²SCAN+U (U = 1 eV on uranium)", "starting_structure": "a calculated one, made by putting other elements into a structure from the Materials Project or the Crystallography Open Database and relaxing it with the learned potential PET-OMat"}, "values": {"band_gap_eV": 3.44, "gap_type": "direct", "valence_top_at": "zone-boundary point k = (0.5, 0, 0.5)", "conduction_bottom_at": "zone-boundary point k = (0.5, 0, 0.5)", "least_direct_gap_eV": 3.44, "band_gap_with_spin_orbit_eV": null, "sizes_of_the_largest_moments_within_atomic_spheres_μB": {"U": 1.7}}, "ground_state": {"method": "r²SCAN+U", "program": "dft", "energy_above_hull_meV_per_atom": 4, "band_gap_eV": 1.85, "band_gap_with_spin_orbit_eV": 1.69, "magnetic_order": "ferromagnetic", "kind_of_order_is_decided_in_this_method": false}, "notes_on_the_results": {"notes": ["Both edges belong to the majority spin.", "The valence bands are as high at the zone-boundary point k = (0, 0, 1), to within 0.01 eV.", "HSE06 with spin–orbit coupling isn't set up here for magnets. The change that the coupling makes in r²SCAN+U would leave a gap of 3.28 eV, but what it does to this partly filled shell there needn't hold in HSE06.", "The remaining notes are on the crystal's structure and ground state.", "The magnetic order is undecided, since the lowest states are too close to rank with confidence.", "An order of the f orbitals strains the crystal by up to 0.5% and shifts atoms by up to 0.04 Å, which is averaged out in the structure that is given."]}, "run_times": {"this_property": ["HSE06 single point with band energies, 2 runs (12 atoms, 4×4×4 k-mesh, bands at 2 k-points, spin-polarised): 2.3 to 11 min each on 16 vCPUs.", "PBEsol+U single point, 2 runs (12 atoms, 3×3×3 k-mesh, spin-polarised): 16 to 73 s each on 4 vCPUs (Intel Xeon).", "PBEsol+U search for the lowest filling of the orbitals (12 atoms, 3×3×3 k-mesh, spin-polarised, light settings): 1.8 min on 4 vCPUs (Intel Xeon Platinum 8488C).", "Together these used 3.7 vCPU-hours."]}}